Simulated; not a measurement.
{"material": "amorphous Sc₀.₆Si₀.₄O₁.₀₃N₀.₄₄ on Si", "family": "amorphous insulators on silicon, germanium and other cubic channels", "design": {"channel": "Si", "host": "Sc", "guest": "Si", "share": 0.4, "nitrogen": 0.3}, "what": "one cell of amorphous Sc₀.₆Si₀.₄O₁.₀₃N₀.₄₄", "formula": "Sc27N19O48Si18", "method": "Quenched from the melt with the learned potential PET-MAD, which also gave the vibrations, and relaxed with its cell in r²SCAN (our DFT code). The gap with vibrations is from one snapshot, so its difference from the gap at rest is noisy. A gap is at Γ. It passes over one filled level for every 20 anions, and up to as many empty ones that are spread over fewer than ten atoms. The optical permittivity is from r²SCAN in VASP.", "check_against_measurements": {"summary": "This method failed its check, against internal photoemission from one group on 12 channels and photoemission from seven groups on silicon. Between channels, a change in the insulator's conduction edge over the channel's valence edge was 0.68 eV off (root mean square), where 0.5 was allowed and predicting no change gives 0.70. A change of insulator was 0.69 eV off for electrons, against 0.64, and 0.87 for holes, against 0.92. Without silica, both were about twice as far off as predicting no change. Against internal photoemission, the conduction edges of insulators other than silica lay 0.5 eV too low on silicon, on average, and 0.5 eV too high on germanium. Barriers for holes were 0.7 eV too high on average, and Al₂O₃'s and HfO₂'s on silicon 0.9 to 2.3 eV too high. Nine of the alloy channels weren't compared, SiGe among them. The channel's gap, which the barrier for electrons subtracts, is unchecked, as are the density, the permittivity and the bonds.", "properties": {}}, "caveats": ["By our own rule, a cell is partly crystallised if its cations' strongest Bragg peak is over half a perfect crystal's. Glassy ones have 0.15 to 0.4 of it, and some lie between.", "The hybrid's gaps of these glasses can miss those of real films by about 2 eV either way. Silica's is 9.9 eV against a measured 8.9 (Afanas'ev and Stesmans, 2000)."], "quench_ps": 14.7, "partly_crystallised": false, "density_g_cm3": 3.202, "optical_permittivity_zz": 3.858, "gap_ev": {"r2scan": 3.49, "hse06": 4.498, "dielectric_dependent_pbe0": 5.331, "dielectric_dependent_pbe0_with_vibrations": 5.19}, "cations": {"Sc": {"anions_around": 5.778, "median_bond_angstrom": 2.169}, "Si": {"anions_around": 4.0, "median_bond_angstrom": 1.672}}, "largest_force_left_ev_angstrom": 0.054, "structure_from_learned_potential": {"lattice_angstrom": [[11.293, 0.0, 0.0], [0.0, 11.293, 0.0], [0.0, 0.0, 11.293]], "sites_fractional": [["N", 0.6289, 0.8018, 0.083], ["O", 0.586, 0.3188, 0.2311], ["Si", 0.3346, 0.3512, 0.7738], ["Sc", 0.9513, 0.6571, 0.3002], ["Sc", 0.3604, 0.0948, 0.7323], ["O", 0.5356, 0.8081, 0.342], ["N", 0.0492, 0.2623, 0.2835], ["Sc", 0.2615, 0.2019, 0.2451], ["Sc", 0.463, 0.6552, 0.2947], ["O", 0.3616, 0.6234, 0.4353], ["Sc", 0.8989, 0.5161, 0.0505], ["O", 0.4083, 0.9404, 0.0456], ["Si", 0.6806, 0.3005, 0.6], ["Sc", 0.6617, 0.8796, 0.4549], ["Sc", 0.9996, 0.1292, 0.1027], ["Sc", 0.2285, 0.2374, 0.5216], ["Si", 0.0857, 0.4994, 0.5105], ["O", 0.3711, 0.7981, 0.8608], ["Sc", 0.704, 0.2292, 0.0972], ["O", 0.2665, 0.2506, 0.6943], ["O", 0.7009, 0.4397, 0.6269], ["O", 0.7391, 0.6019, 0.9834], ["Si", 0.5782, 0.1955, 0.818], ["Sc", 0.8922, 0.7509, 0.5671], ["O", 0.9786, 0.4926, 0.2103], ["O", 0.6125, 0.0502, 0.1273], ["O", 0.4585, 0.2736, 0.7861], ["Sc", 0.8035, 0.7345, 0.8727], ["O", 0.6034, 0.5657, 0.1782], ["O", 0.0288, 0.4401, 0.9516], ["O", 0.7947, 0.1856, 0.2535], ["N", 0.5338, 0.0469, 0.8326], ["O", 0.8478, 0.8951, 0.9462], ["O", 0.3726, 0.2319, 0.0958], ["Si", 0.9064, 0.0223, 0.9062], ["Si", 0.7774, 0.0871, 0.3556], ["Sc", 0.719, 0.5502, 0.4947], ["O", 0.9542, 0.3711, 0.7014], ["N", 0.9566, 0.972, 0.1714], ["N", 0.3403, 0.3126, 0.372], ["N", 0.0408, 0.1967, 0.5448], ["Sc", 0.2471, 0.9342, 0.9227], ["O", 0.8171, 0.6698, 0.1792], ["O", 0.8338, 0.1094, 0.0069], ["N", 0.3023, 0.1118, 0.9109], ["O", 0.6499, 0.0878, 0.4186], ["Si", 0.605, 0.7639, 0.6601], ["Sc", 0.5243, 0.8586, 0.9134], ["Si", 0.104, 0.7096, 0.9174], ["O", 0.0424, 0.0441, 0.9431], ["Si", 0.9317, 0.9324, 0.3104], ["O", 0.8696, 0.0412, 0.7695], ["O", 0.3603, 0.0959, 0.531], ["N", 0.0457, 0.8761, 0.5988], ["O", 0.8762, 0.6138, 0.4542], ["Sc", 0.9933, 0.5294, 0.768], ["Sc", 0.3316, 0.6514, 0.7559], ["N", 0.9665, 0.8143, 0.3866], ["Sc", 0.1409, 0.4487, 0.2554], ["O", 0.204, 0.4201, 0.5289], ["N", 0.2049, 0.5337, 0.1025], ["Si", 0.6919, 0.6669, 0.1063], ["N", 0.2929, 0.8769, 0.4165], ["O", 0.3583, 0.7166, 0.1721], ["O", 0.3995, 0.0672, 0.3018], ["N", 0.2638, 0.3646, 0.9105], ["N", 0.6581, 0.8166, 0.7895], ["O", 0.1304, 0.7226, 0.2434], ["O", 0.363, 0.4701, 0.7], ["O", 0.0569, 0.5889, 0.6149], ["Sc", 0.1477, 0.7754, 0.437], ["Sc", 0.688, 0.0009, 0.7136], ["Sc", 0.5031, 0.2124, 0.3767], ["Si", 0.9424, 0.3079, 0.5755], ["N", 0.6953, 0.7231, 0.5467], ["O", 0.8753, 0.6626, 0.7337], ["Sc", 0.3964, 0.7806, 0.527], ["Si", 0.1718, 0.4793, 0.9615], ["O", 0.4893, 0.6782, 0.6645], ["Sc", 0.7742, 0.9454, 0.1063], ["O", 0.5592, 0.3017, 0.516], ["Sc", 0.9487, 0.0245, 0.5995], ["O", 0.5459, 0.892, 0.5957], ["O", 0.1107, 0.5724, 0.3897], ["O", 0.9751, 0.4093, 0.4739], ["Sc", 0.4691, 0.1057, 0.0096], ["Si", 0.1613, 0.8521, 0.6869], ["O", 0.1563, 0.2227, 0.0829], ["Sc", 0.504, 0.9099, 0.1896], ["O", 0.7921, 0.939, 0.5736], ["N", 0.6728, 0.1957, 0.7067], ["Si", 0.3078, 0.0209, 0.4132], ["O", 0.8093, 0.2621, 0.5302], ["O", 0.6033, 0.2364, 0.9547], ["O", 0.8177, 0.3636, 0.1052], ["O", 0.181, 0.7704, 0.0259], ["Si", 0.0445, 0.1567, 0.394], ["O", 0.9705, 0.6698, 0.9533], ["O", 0.542, 0.5061, 0.3818], ["O", 0.7699, 0.9429, 0.3027], ["Sc", 0.8854, 0.3508, 0.2762], ["Si", 0.6214, 0.4508, 0.273], ["Sc", 0.3909, 0.4558, 0.4946], ["N", 0.1737, 0.591, 0.8566], ["N", 0.2508, 0.7479, 0.6284], ["O", 0.2395, 0.9677, 0.7335], ["Si", 0.2212, 0.6843, 0.1409], ["O", 0.7498, 0.4538, 0.3344], ["N", 0.9235, 0.0602, 0.4023], ["N", 0.1819, 0.0976, 0.3805], ["O", 0.1099, 0.8219, 0.8265], ["Si", 0.267, 0.2324, 0.9906]]}, "structure_after_r2scan": {"lattice_angstrom": [[11.173, -0.094, -0.083], [-0.094, 11.253, -0.161], [-0.083, -0.161, 11.36]], "sites_fractional": [["N", 0.6299, 0.7964, 0.0788], ["O", 0.5988, 0.3223, 0.2338], ["Si", 0.3342, 0.3514, 0.7745], ["Sc", 0.9139, 0.6295, 0.3322], ["Sc", 0.3611, 0.0961, 0.7276], ["O", 0.5287, 0.8031, 0.3402], ["N", 0.0424, 0.2346, 0.2751], ["Sc", 0.2504, 0.212, 0.2428], ["Sc", 0.469, 0.6505, 0.2756], ["O", 0.3456, 0.6044, 0.3915], ["Sc", 0.9122, 0.5227, 0.0655], ["O", 0.4023, 0.9452, 0.0375], ["Si", 0.6804, 0.2992, 0.6036], ["Sc", 0.6518, 0.883, 0.4546], ["Sc", 0.0024, 0.121, 0.1135], ["Sc", 0.233, 0.2383, 0.5172], ["Si", 0.089, 0.5015, 0.52], ["O", 0.3689, 0.7902, 0.8501], ["Sc", 0.7132, 0.2313, 0.0988], ["O", 0.2632, 0.2502, 0.6917], ["O", 0.6997, 0.4376, 0.6435], ["O", 0.7434, 0.5947, 0.9817], ["Si", 0.5797, 0.198, 0.8189], ["Sc", 0.8739, 0.7599, 0.5815], ["O", 0.0006, 0.4996, 0.2273], ["O", 0.6126, 0.0512, 0.1227], ["O", 0.4597, 0.275, 0.7854], ["Sc", 0.7974, 0.7283, 0.8716], ["O", 0.6064, 0.5614, 0.1736], ["O", 0.0391, 0.4451, 0.9648], ["O", 0.7933, 0.186, 0.259], ["N", 0.5335, 0.0483, 0.8324], ["O", 0.8392, 0.8955, 0.9387], ["O", 0.3716, 0.2339, 0.0992], ["Si", 0.9107, 0.019, 0.9085], ["Si", 0.7748, 0.0849, 0.3547], ["Sc", 0.7085, 0.5449, 0.5111], ["O", 0.9474, 0.361, 0.7046], ["N", 0.9461, 0.9612, 0.1729], ["N", 0.3523, 0.3077, 0.3718], ["N", 0.0408, 0.1962, 0.5397], ["Sc", 0.2355, 0.9475, 0.9187], ["O", 0.8185, 0.6623, 0.1802], ["O", 0.8434, 0.1097, 0.0096], ["N", 0.3031, 0.1178, 0.9061], ["O", 0.649, 0.0857, 0.4214], ["Si", 0.59, 0.7613, 0.6524], ["Sc", 0.5174, 0.8563, 0.9088], ["Si", 0.104, 0.7134, 0.9171], ["O", 0.0501, 0.0275, 0.9481], ["Si", 0.9149, 0.9194, 0.3079], ["O", 0.8746, 0.0449, 0.7737], ["O", 0.3628, 0.0971, 0.5298], ["N", 0.0388, 0.8813, 0.5971], ["O", 0.872, 0.6043, 0.4981], ["Sc", 0.9883, 0.5192, 0.7809], ["Sc", 0.3191, 0.6476, 0.7428], ["N", 0.9457, 0.8008, 0.3828], ["Sc", 0.1789, 0.5339, 0.2804], ["O", 0.2086, 0.4257, 0.4951], ["N", 0.2317, 0.55, 0.1014], ["Si", 0.6947, 0.6628, 0.1014], ["N", 0.2878, 0.8771, 0.4113], ["O", 0.3769, 0.7465, 0.1586], ["O", 0.4059, 0.0599, 0.2999], ["N", 0.269, 0.3679, 0.9125], ["N", 0.6496, 0.8098, 0.7829], ["O", 0.1625, 0.7099, 0.2496], ["O", 0.3574, 0.4675, 0.6985], ["O", 0.0856, 0.554, 0.6488], ["Sc", 0.1295, 0.7902, 0.4401], ["Sc", 0.6882, 0.9997, 0.7208], ["Sc", 0.5115, 0.2109, 0.3679], ["Si", 0.9425, 0.3066, 0.5739], ["N", 0.6846, 0.7242, 0.5416], ["O", 0.8792, 0.6629, 0.7358], ["Sc", 0.3866, 0.7719, 0.508], ["Si", 0.184, 0.4862, 0.9671], ["O", 0.4774, 0.6664, 0.6415], ["Sc", 0.7662, 0.9429, 0.1017], ["O", 0.5641, 0.3074, 0.5112], ["Sc", 0.9445, 0.0313, 0.6024], ["O", 0.5304, 0.8863, 0.5908], ["O", 0.0896, 0.6051, 0.4235], ["O", 0.9789, 0.4083, 0.4753], ["Sc", 0.4707, 0.1091, 0.0101], ["Si", 0.1568, 0.8515, 0.6837], ["O", 0.1537, 0.2212, 0.0765], ["Sc", 0.4903, 0.9061, 0.1863], ["O", 0.7851, 0.9408, 0.579], ["N", 0.6706, 0.1928, 0.7048], ["Si", 0.3118, 0.0207, 0.4094], ["O", 0.8065, 0.2634, 0.528], ["O", 0.6099, 0.2401, 0.9551], ["O", 0.8307, 0.3666, 0.1142], ["O", 0.1784, 0.7847, 0.0273], ["Si", 0.0425, 0.144, 0.3923], ["O", 0.9705, 0.6717, 0.9543], ["O", 0.5529, 0.5121, 0.3803], ["O", 0.7566, 0.9392, 0.2988], ["Sc", 0.9053, 0.3509, 0.2797], ["Si", 0.6352, 0.4564, 0.2734], ["Sc", 0.3989, 0.4515, 0.4804], ["N", 0.1783, 0.595, 0.8649], ["N", 0.2408, 0.7484, 0.6142], ["O", 0.2365, 0.9678, 0.7331], ["Si", 0.2399, 0.7017, 0.1297], ["O", 0.7669, 0.4731, 0.3343], ["N", 0.9183, 0.0487, 0.4038], ["N", 0.1855, 0.0972, 0.3787], ["O", 0.1074, 0.8171, 0.8198], ["Si", 0.2676, 0.2365, 0.9906]]}, "run_times": ["r²SCAN and HSE06 on the channel's crystal in our DFT code (8 atoms): 26 s on 16 vCPUs (Intel Xeon).", "melt, quench and vibrations of the glass with PET-MAD, 6 runs (112 atoms): 1,580 to 2,376 s each on 4 vCPUs (AMD EPYC, Intel Xeon).", "r²SCAN relaxation of the glass in our DFT code, 6 runs (112 atoms): 109 to 357 s each on 16 vCPUs (AMD EPYC, Intel Xeon).", "levels of the glass in our DFT code, once with HSE06 and twice with dielectric-dependent PBE0, 6 runs (112 atoms): 243 to 431 s each on 16 vCPUs (AMD EPYC, Intel Xeon).", "melt and quench of the insulator on the channel with PET-MAD, 10 runs (231 atoms): 549 to 1,728 s each on 16 vCPUs (AMD EPYC, Intel Xeon).", "r²SCAN relaxation of the stack in our DFT code, 10 runs (231 atoms): 118 to 275 s each on 16 vCPUs (AMD EPYC, Intel Xeon)."]}